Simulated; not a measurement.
{"formula": "La3Ag3Ga", "space_group": "C2/m", "property": "Bader charges", "method": {"name": "r²SCAN, with Bader's analysis of the density", "program": "our DFT code", "known_error": "In our tests on over 100 crystals, our DFT code's and VASP's mean charges of an element differed by 0.01 e in the median, and by about 0.3 e at most, in perchlorates, where our DFT code's match a calculation with all the electrons."}, "notes": ["Sites are numbered by element in the order of the structure's list, and are given only where an element's atoms differ by 0.05 e or more.", "A Bader charge is not an oxidation state: in a salt it's usually smaller, and in an alloy it also counts how the atoms share the space.", "Our own script averages the atoms' charges, and gives any maximum of the density on a bond between two like atoms of a non-metal or metalloid to those atoms.", "Electrons between the atoms, as in an electride, count as an atom's unless the density has a maximum there."], "caution": "The crystal's structure or ground state is in some doubt; see the notes after the results.", "structure": {"cell": {"a": 11.073, "b": 4.507, "c": 15.912, "beta": 108.32}, "sites": [["La", "4i", 0.0483, 0, 0.3954], ["La", "4i", 0.1017, 0, 0.9189], ["La", "4i", 0.2572, 0, 0.2382], ["Ag", "4i", 0.3637, 0, 0.4572], ["Ag", "4i", 0.3898, 0, 0.9228], ["Ag", "4i", 0.455, 0, 0.7633], ["Ga", "4i", 0.2492, 0, 0.612]], "relaxed_in": "r²SCAN", "starting_structure": "a calculated one from the Alexandria database"}, "values": {"mean_charges_e": {"La": 1.32, "Ag": -1.1, "Ga": -0.67}, "charges_of_unlike_sites_e": {"La1": 1.41, "La2": 1.27, "La3": 1.29, "Ag1": -0.83, "Ag2": -1.23, "Ag3": -1.24}, "mean_basin_volumes_Å3": {"La": 26.3, "Ag": 28.8, "Ga": 22.9}}, "ground_state": {"method": "r²SCAN", "program": "our DFT code", "energy_above_hull_meV_per_atom": 55, "magnetic_order": "ferromagnetic", "kind_of_order_is_decided_in_this_method": false}, "notes_on_the_results": {"notes": ["The remaining notes are on the crystal's structure and ground state.", "The magnetic order is undecided, since a rougher run with opposed spins, which are slight within the atomic spheres, ended near or below parallel spins and wasn't followed up. DFT often gives a metal weak moments that the real one lacks, so this one's may not be real."]}, "run_times": {"this_property": ["Our DFT code, r²SCAN single point with Bader charges, 2 runs (14 atoms, 288 k-points, spin-polarised): 66 s to 3.2 min each on 16 vCPUs (AMD EPYC)."]}}